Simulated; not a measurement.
{"formula": "LaNbO4", "space_group": "C2/c", "property": "large polarons", "method": {"name": "r²SCAN, by Fröhlich's model and Feynman's solution of it, from the band masses, the Born charges and the vibrations at Γ", "program": "dft", "known_error": "In our tests on six simple semiconductors and halides, the electrons' coupling lay within 20% of the value that follows from measurements in five (listed by Devreese, arXiv:cond-mat/0004497) and was half of it in CuCl (whose measured phonon we took from memory), and holes, edges of d or f bands and compounds of Pb, Bi or Po weren't tested."}, "notes": ["Masses are in electron masses, at the polar phonons' energy from each band edge, and α is the Fröhlich coupling. The model leaves out short-range forces, which can trap a carrier whatever its α.", "Here k is in the reciprocal vectors of the cell that is given.", "The remaining notes are on the crystal's structure and ground state.", "In a wide-gap oxide of Ti, V, Nb, Ta, Mo or W, the gap in r²SCAN is typically 0 to 15% below the measured edge of absorption, by our tests."], "values": {"electron_frohlich_coupling": null, "electron_polaron_binding_meV": null, "electron_polaron_mass_m_e": null, "hole_frohlich_coupling": null, "hole_polaron_binding_meV": null, "hole_polaron_mass_m_e": null, "mean_longitudinal_polar_phonon_meV": 58}, "structure": {"cell": {"a": 7.4, "b": 11.562, "c": 5.24, "beta": 131.51}, "sites": [["La", "4e", 0, 0.1287, 0.25], ["Nb", "4e", 0, 0.6069, 0.25], ["O", "8f", 0.1496, 0.2949, 0.6601], ["O", "8f", 0.2385, 0.4665, 0.1791]], "relaxed_in": "r²SCAN", "starting_structure": "a measured one from the Crystallography Open Database"}, "ground_state": {"method": "r²SCAN", "program": "dft", "energy_above_hull_meV_per_atom": 0, "magnetic_order": "none"}, "notes_on_the_results": {"notes": ["ε∞ is 4.41 and ε₀ is 23.7, and 1/ε∞ − 1/ε₀, as a mean over directions, is 0.180. The longitudinal polar modes that screen most lie between 24 and 102 meV. One mean stands for them only roughly.", "Electrons, at the zone-boundary point k = (0, 1, 0): the conductivity mass is 1.4, and α uses ⟨√m⟩² = 1.4. Summed over the polar modes, α is 3.47, and with a mean phonon of 58 meV the length √(ħ/2mω) is 6.7 Å. The polaron is bound by 212 meV, and its mass is 3.2. None of these numbers for the electrons counts as a value, since in r²SCAN another valley, or a flat stretch of the band, lies within 0.05 eV of their edge, and the model leaves that out.", "Holes, at Γ: the conductivity mass is 2.0, and α uses ⟨√m⟩² = 2.4. Summed over the polar modes, α is 4.42, and with a mean phonon of 58 meV the length √(ħ/2mω) is 5.2 Å. The polaron is bound by 276 meV, and its mass is 10. With the band's anisotropy, the coupling is taken to add to the polaron's mass as α = 5.43 would in a round band. By direction and band, the masses run from about 1.1 to 8.8 or more, so one mass stands for them only roughly. So heavy a carrier, with so short a length, may really be a small polaron, which this model doesn't describe. None of these numbers for the holes counts as a value, since in r²SCAN another valley, or a flat stretch of the band, lies within 0.05 eV of their edge, and the model leaves that out."]}, "run_times": {"this_property": ["r²SCAN DFPT Γ-point phonons, permittivity and Born charges with their ground state (12 atoms, 60 k-points, 96-point k-mesh for the field's response in a reduced basis): 3.0 min on 16 vCPUs (AMD EPYC).", "r²SCAN single point with band energies, 2 runs (12 atoms, 60 k-points, bands at 105 k-points): 6 to 7 s each on 16 vCPUs.", "r²SCAN single point with band energies, 3 runs (12 atoms, 60 k-points): from 6 s (bands at 8 k-points) to 7 s (bands at 23 k-points) on 4 vCPUs (AMD EPYC), summing to 20 s.", "Together these used 53 vCPU-minutes."]}}